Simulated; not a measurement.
{"material": "amorphous SiO₂/largely crystalline HfO₂ with an oxide layer of 75% Zr and 25% Sn", "family": "dipole layers between amorphous silica and largely crystalline hafnia", "design": {"dopant": "Zr", "codopant": "Sn", "share": 25}, "added_cations_1e14_per_cm2": {"Sn": 1.81, "Zr": 5.44}, "method": "Learned potentials made this structure. NEP89 quenched the two films, and PET-MAD relaxed them, and then, with every mass set to 25 u, melted the middle of the stack at 5000 K, held it at 3200 K for 4.5 ps, cooled it to 1400 K in 9 ps and then to 100 K, and relaxed it. r²SCAN at 500 eV (PAW, Γ point, dipole correction) then relaxed it for up to 12 steps, towards 0.12 eV/Å. Atoms tagged 0 stayed where the potentials put them, and those tagged 2 moved as one body. The undoped stacks' and crystalline oxides' values were calculated beforehand in the DFT code, with the same PAW files. A threshold shift is the vacuum step of a blank, which is the same stack with a layer of HfO₂, less this stack's.", "check_against_measurements": "This method missed its check: for six elements, differences between mean shifts were 0.32 V off, where 0.25 was allowed and predicting no change gives 0.44. That supports a large change's direction, and not its size. The other quantities are unchecked. No measured shift was compared for Sn. No measured shift was compared for Zr.", "limits": "There is no silicon channel, gate metal or fixed charge, and the layer was put at the interface by hand. The potentials have no explicit long-range electrostatics. PET-MAD's energies favour large dipoles more than r²SCAN's do, so it probably exaggerates differences between layers. The slab's free faces can set its gap. The melt's height is fixed by an assumed volume for each oxide, which the added thickness mostly repeats.", "note": "This is one small glass. Its step scatters from glass to glass by 0.6 to 1.2 V, depending on the layer, so only the mean of many is a prediction. A state's shares are as the DFT code divides it among the atoms, and another division would give other shares.", "zero_of_the_shifts": "The blank only adds HfO₂ to HfO₂, which should shift nothing, yet its vacuum step lies 0.26 ± 0.05 V from that of the stack with no layer, for an unknown cause. So the zero of these shifts is unsure by about that much, and those from the blank were mostly more negative than the measured ones. This layer's mean shift is negative from the blank and positive from the stack with no layer, so the calculation doesn't show which way it moves a threshold.", "threshold_shift_of_all_cells_V": {"mean": -0.15, "standard_error": 0.069, "cells": 124, "mean_from_the_stack_with_no_layer": 0.107}, "r2SCAN": {"vacuum_step_hafnia_less_silica_eV": -0.491, "slab_gap_eV": 1.764, "highest_filled_state_shares": {"Si": 0.0, "O": 0.95, "Hf": 0.05, "Zr": 0.0, "Sn": 0.0}, "lowest_empty_state_shares": {"Si": 0.03, "O": 0.53, "Hf": 0.01, "Zr": 0.02, "Sn": 0.42}, "threshold_shift_V": -1.114, "largest_force_left_eV_per_angstrom": 1.545, "dopants": {"Sn": {"effective_coordination_number": 4.07, "oxygen_bond_angstrom": 1.971, "share_of_its_oxygens_on_Si": 0.62, "share_of_its_oxygens_on_Hf": 0.38}, "Zr": {"effective_coordination_number": 5.27, "oxygen_bond_angstrom": 2.082, "share_of_its_oxygens_on_Si": 0.22, "share_of_its_oxygens_on_Hf": 0.74}}, "Si_O_Si_bridges": 41, "oxygens_on_one_Si": 14, "O_O_bonds": 0}, "structure_from_the_learned_potentials": {"cell_angstrom": [10.5, 10.5, 30.0], "elements": "Si Si O O Si O O Si O Si Si Si O O O O Si Si O O O O Si O O O O O Si O Si O O O O O Si O Si O Si O O O O O O O O O Si O Si Si Si Si O Si O O O O O Si Si O O O O O O Si O Hf O Hf O O O O O O O O O Hf O Hf Hf O O O O O O Hf Hf O Hf Hf O O O O O O Hf Hf O Hf Hf Hf O O Hf O Hf O O Hf O Hf O O Hf Hf O Hf O O O O O O Hf O O O O Hf O Hf O O Zr O O Sn O O O O Zr O Zr O Sn O O Zr O O Zr O O O Zr O", "tags": "011000010001101000101101010110100101011010111000000101110001111011010101222121111121211212211212111121122221112122212222222212112221112211221111111111111111111111111111", "positions_angstrom": [[4.136, 7.156, 6.663], [7.729, 10.313, 15.925], [9.489, 9.331, 14.015], [8.192, 3.64, 8.981], [0.783, 10.255, 6.315], [3.46, 0.611, 9.347], [5.888, 6.121, 8.882], [3.754, 7.583, 13.613], [10.328, 5.417, 8.26], [1.398, 2.364, 6.809], [1.23, 7.497, 6.234], [6.432, 6.468, 12.338], [8.74, 9.528, 11.239], [1.045, 3.868, 6.385], [2.45, 2.769, 10.221], [9.166, 0.664, 9.18], [3.33, 0.616, 7.74], [4.938, 7.411, 9.278], [5.816, 6.518, 16.476], [4.761, 0.127, 7.2], [4.256, 9.102, 13.568], [1.843, 4.955, 16.938], [5.347, 4.935, 7.86], [9.007, 0.795, 15.931], [4.253, 4.158, 8.769], [0.937, 9.51, 15.856], [7.31, 9.97, 7.416], [1.404, 6.67, 10.189], [8.785, 7.941, 11.101], [4.71, 5.647, 6.544], [8.688, 3.521, 10.54], [0.608, 2.029, 8.19], [0.932, 1.259, 5.68], [1.057, 0.539, 10.321], [3.703, 7.352, 8.222], [3.202, 5.06, 11.084], [5.804, 9.42, 7.484], [4.852, 2.979, 11.063], [2.44, 1.565, 13.59], [8.168, 1.87, 7.035], [10.481, 1.462, 9.57], [9.794, 10.191, 6.911], [9.717, 7.264, 12.227], [5.92, 3.609, 13.45], [2.526, 7.197, 12.577], [0.265, 6.257, 5.791], [1.03, 7.616, 7.864], [5.348, 8.243, 6.416], [2.071, 10.156, 7.333], [5.714, 8.797, 8.988], [7.937, 3.423, 7.408], [10.011, 2.6, 10.595], [8.584, 0.428, 7.658], [2.529, 1.174, 10.56], [3.694, 3.79, 10.249], [2.746, 6.612, 11.095], [6.418, 3.913, 7.231], [10.377, 4.962, 6.698], [2.784, 7.264, 5.806], [4.12, 7.41, 10.651], [2.925, 0.634, 14.808], [7.445, 2.826, 11.358], [6.222, 5.149, 11.412], [0.256, 6.779, 9.029], [4.651, 3.197, 14.467], [10.102, 2.022, 18.877], [2.973, 2.084, 7.11], [9.423, 7.482, 9.638], [0.846, 8.879, 5.464], [7.316, 5.949, 19.12], [8.918, 4.305, 6.453], [6.116, 3.606, 11.836], [3.65, 0.28, 24.472], [10.27, 7.278, 23.008], [6.136, 2.029, 22.708], [8.861, 5.322, 20.316], [6.134, 5.528, 22.716], [0.182, 7.155, 17.187], [2.132, 2.381, 19.574], [10.067, 3.764, 20.877], [2.286, 7.344, 20.652], [7.516, 3.636, 20.244], [0.885, 9.026, 22.716], [10.022, 6.967, 20.576], [0.883, 5.529, 22.722], [10.215, 5.188, 16.302], [8.935, 4.325, 14.723], [2.357, 2.029, 24.1], [5.869, 0.11, 18.728], [8.899, 3.777, 24.477], [8.86, 2.034, 22.513], [8.235, 8.843, 16.524], [10.066, 0.412, 20.902], [3.613, 2.035, 22.516], [6.482, 0.31, 16.821], [10.27, 3.778, 23.005], [3.384, 9.026, 20.444], [7.425, 6.119, 13.594], [3.824, 1.858, 20.435], [8.789, 1.97, 20.397], [6.135, 9.027, 22.713], [9.966, 5.087, 18.523], [1.874, 5.158, 19.59], [3.611, 9.026, 22.52], [3.648, 3.778, 24.475], [8.857, 5.527, 22.52], [2.356, 5.527, 24.105], [0.934, 6.969, 19.105], [6.974, 10.155, 14.466], [0.993, 0.552, 19.51], [2.356, 9.026, 24.104], [7.131, 7.336, 17.676], [8.899, 0.281, 24.467], [8.897, 7.278, 24.478], [7.605, 9.026, 24.101], [4.764, 7.366, 20.866], [10.273, 0.278, 23.0], [6.458, 3.777, 24.526], [3.608, 5.527, 22.518], [7.607, 2.029, 24.097], [3.648, 7.277, 24.473], [5.023, 0.279, 23.002], [6.46, 0.28, 24.526], [1.208, 3.776, 24.532], [3.644, 5.74, 20.401], [7.605, 5.527, 24.103], [0.207, 3.163, 16.568], [6.072, 3.94, 18.858], [1.21, 0.279, 24.526], [1.207, 7.28, 24.536], [6.457, 7.278, 24.529], [3.745, 10.175, 18.761], [6.276, 8.696, 18.747], [4.526, 5.237, 18.577], [5.019, 3.778, 23.001], [8.859, 9.024, 22.518], [1.284, 9.096, 19.039], [4.604, 3.826, 20.848], [0.885, 2.03, 22.713], [5.02, 7.276, 23.002], [2.378, 0.259, 20.936], [4.901, 10.39, 14.951], [8.386, 6.188, 16.376], [0.095, 6.342, 14.631], [0.935, 3.618, 18.533], [5.089, 2.16, 18.848], [6.95, 3.841, 17.101], [9.359, 5.588, 13.178], [9.123, 4.834, 11.348], [4.969, 0.188, 20.872], [4.703, 4.462, 15.473], [2.866, 0.946, 12.116], [0.433, 1.234, 15.832], [3.252, 7.053, 15.063], [2.527, 9.348, 17.188], [5.059, 6.723, 13.117], [8.62, 0.234, 12.858], [2.882, 7.415, 17.953], [7.192, 7.481, 11.333], [6.929, 4.978, 15.505], [4.309, 9.298, 16.406], [7.463, 0.836, 19.582], [3.599, 5.949, 16.689], [0.863, 1.762, 13.895], [1.556, 0.796, 17.476], [3.242, 3.01, 13.689], [10.016, 8.201, 15.461], [5.198, 1.868, 15.11]]}, "structure_after_r2SCAN": {"cell_angstrom": [10.5, 10.5, 30.0], "elements": "Si Si O O Si O O Si O Si Si Si O O O O Si Si O O O O Si O O O O O Si O Si O O O O O Si O Si O Si O O O O O O O O O Si O Si Si Si Si O Si O O O O O Si Si O O O O O O Si O Hf O Hf O O O O O O O O O Hf O Hf Hf O O O O O O Hf Hf O Hf Hf O O O O O O Hf Hf O Hf Hf Hf O O Hf O Hf O O Hf O Hf O O Hf Hf O Hf O O O O O O Hf O O O O Hf O Hf O O Zr O O Sn O O O O Zr O Zr O Sn O O Zr O O Zr O O O Zr O", "tags": "011000010001101000101101010110100101011010111000000101110001111011010101222121111121211212211212111121122221112122212222222212112221112211221111111111111111111111111111", "positions_angstrom": [[4.136, 7.156, 6.663], [8.126, 10.038, 15.96], [10.467, 9.341, 14.07], [8.192, 3.64, 8.981], [0.783, 10.255, 6.315], [3.46, 0.611, 9.347], [5.888, 6.121, 8.882], [3.921, 7.28, 13.603], [10.328, 5.417, 8.26], [1.398, 2.364, 6.809], [1.23, 7.497, 6.234], [6.464, 6.195, 12.267], [8.499, 9.475, 11.155], [1.045, 3.868, 6.385], [2.474, 2.727, 10.292], [9.166, 0.664, 9.18], [3.33, 0.616, 7.74], [4.938, 7.411, 9.278], [6.183, 6.205, 16.468], [4.761, 0.127, 7.2], [4.667, 8.71, 13.514], [2.212, 4.614, 16.89], [5.347, 4.935, 7.86], [9.365, 0.521, 16.006], [4.253, 4.158, 8.769], [1.327, 9.185, 16.078], [7.31, 9.97, 7.416], [1.351, 6.694, 10.248], [8.556, 7.833, 10.921], [4.71, 5.647, 6.544], [8.756, 3.52, 10.51], [0.608, 2.029, 8.19], [0.932, 1.259, 5.68], [1.049, 0.52, 10.346], [3.703, 7.352, 8.222], [3.205, 5.03, 11.048], [5.804, 9.42, 7.484], [4.913, 2.89, 10.995], [2.723, 1.288, 13.591], [8.168, 1.87, 7.035], [10.499, 1.456, 9.563], [9.794, 10.191, 6.911], [9.372, 7.42, 12.27], [6.118, 3.424, 13.345], [2.588, 7.119, 12.615], [0.265, 6.257, 5.791], [1.03, 7.616, 7.864], [5.348, 8.243, 6.416], [2.071, 10.156, 7.333], [5.714, 8.797, 8.988], [7.937, 3.423, 7.408], [10.103, 2.647, 10.556], [8.584, 0.428, 7.658], [2.545, 1.124, 10.571], [3.727, 3.743, 10.248], [2.753, 6.582, 11.101], [6.418, 3.913, 7.231], [10.377, 4.962, 6.698], [2.784, 7.264, 5.806], [4.092, 7.41, 10.635], [3.308, 0.268, 14.695], [7.611, 2.663, 11.321], [6.422, 4.93, 11.27], [0.256, 6.779, 9.029], [4.975, 2.898, 14.424], [10.621, 1.654, 18.829], [2.973, 2.084, 7.11], [9.362, 7.452, 9.588], [0.846, 8.879, 5.464], [7.753, 5.605, 19.123], [8.918, 4.305, 6.453], [6.241, 3.405, 11.739], [4.248, -0.062, 24.437], [10.868, 6.936, 22.974], [6.734, 1.687, 22.673], [9.345, 4.976, 20.308], [6.732, 5.186, 22.681], [0.659, 6.778, 17.13], [2.652, 2.102, 19.57], [10.629, 3.435, 20.76], [2.816, 7.069, 20.591], [8.048, 3.286, 20.215], [1.483, 8.684, 22.681], [10.512, 6.628, 20.534], [1.481, 5.187, 22.687], [10.592, 4.809, 16.271], [9.162, 4.117, 14.605], [2.955, 1.687, 24.065], [6.398, -0.172, 18.744], [9.497, 3.435, 24.442], [9.458, 1.692, 22.478], [8.632, 8.522, 16.422], [10.615, 0.082, 20.867], [4.211, 1.694, 22.481], [6.79, -0.032, 16.691], [10.868, 3.436, 22.97], [4.032, 8.668, 20.456], [7.489, 5.982, 13.531], [4.33, 1.534, 20.424], [9.337, 1.627, 20.378], [6.733, 8.685, 22.678], [10.376, 4.768, 18.438], [2.34, 4.871, 19.56], [4.209, 8.684, 22.485], [4.246, 3.436, 24.44], [9.455, 5.185, 22.485], [2.954, 5.185, 24.07], [1.424, 6.698, 19.128], [7.538, 9.817, 14.364], [1.535, 0.227, 19.506], [2.954, 8.685, 24.069], [7.522, 6.964, 17.685], [9.497, -0.061, 24.432], [9.495, 6.936, 24.444], [8.203, 8.685, 24.066], [5.314, 6.992, 20.8], [10.871, -0.063, 22.965], [7.056, 3.435, 24.491], [4.206, 5.185, 22.484], [8.205, 1.687, 24.062], [4.246, 6.935, 24.438], [5.621, -0.063, 22.967], [7.058, -0.062, 24.491], [1.806, 3.435, 24.497], [4.128, 5.403, 20.393], [8.203, 5.185, 24.068], [0.518, 2.846, 16.555], [6.527, 3.623, 18.923], [1.808, -0.063, 24.492], [1.805, 6.938, 24.501], [7.055, 6.937, 24.494], [4.276, 9.793, 18.728], [6.786, 8.408, 18.697], [4.972, 4.907, 18.546], [5.617, 3.436, 22.966], [9.457, 8.682, 22.483], [1.671, 8.789, 18.942], [5.171, 3.508, 20.776], [1.483, 1.688, 22.678], [5.618, 6.934, 22.968], [2.961, -0.085, 20.877], [5.234, 10.063, 14.862], [8.78, 5.883, 16.37], [0.286, 6.169, 14.482], [1.363, 3.311, 18.574], [5.6, 1.821, 18.822], [7.343, 3.53, 17.097], [9.428, 5.51, 13.179], [9.18, 4.883, 11.31], [5.563, -0.133, 20.795], [5.056, 4.099, 15.496], [2.998, 0.753, 12.062], [0.826, 0.897, 15.916], [3.512, 6.721, 15.055], [3.032, 9.053, 17.234], [5.038, 6.268, 12.956], [8.992, -0.969, 13.016], [3.328, 7.095, 17.91], [7.035, 7.326, 11.217], [7.251, 4.638, 15.541], [4.723, 8.927, 16.272], [8.057, 0.516, 19.438], [3.978, 5.611, 16.698], [1.178, 1.484, 13.994], [2.116, 0.56, 17.444], [3.528, 2.718, 13.725], [10.472, 7.882, 15.644], [5.619, 1.54, 14.909]]}, "run_times": ["melt and quench of 2 cells with the learned potential PET-MAD, 64 runs (168 atoms): 4,384 to 7,392 s each on 4 vCPUs (AMD EPYC).", "r²SCAN relaxation, 128 runs (168 atoms): 112 to 1,447 s each on 16 vCPUs (AMD EPYC, Intel Xeon).", "HSE06 single point, 4 runs (168 atoms): 461 to 690 s each on 16 vCPUs (AMD EPYC, Intel Xeon)."]}